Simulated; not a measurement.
{"formula": "La3InO6", "space_group": "Cmc2_1", "property": "point defect", "of": {"defect": "In vacancy"}, "method": {"name": "r²SCAN supercell at one k-point, searched from several starting structures in PBEsol, corrected for its size, and set against HSE06's band edges", "program": "VASP 6.6.1, with our DFT code for the band edges and the permittivity, and pydefect 0.10.1 for the correction", "known_error": "This sort of defect wasn't checked systematically, but donors' levels deeper than 0.1 eV were 0.4 eV from measured ones on average, and anion vacancies' 0.6 eV; formation energies were 0.5 eV off for Schottky and Frenkel pairs, nearly all in halides, and a like calculation of neutral oxygen vacancies was 0.8 eV off."}, "notes": ["Charges from +3 to −3 were calculated, in a supercell of 60 atoms whose images lie 9.6 Å apart. There, at one mean-value k-point, away from Γ, VASP relaxed 48 defect structures with PBEsol, and then, with r²SCAN, the best at each charge that the defect held. A relaxation stops, often at its first step in the second functional, once it is predicted to gain under 4 meV more in the first or 8 meV in the second, and that gain is counted. One that runs out of steps may have up to 50 meV left. The size correction (after Kumagai and Oba) uses a static permittivity of 17.3 to 18.4 by axis.", "At a charge of −1 or above, the vacancy's holes can bond the anions around it in many ways. So further starting structures brought those anions together, or moved one towards the empty site. The most promising new structures, if any, were also relaxed in r²SCAN, and count where it finds them clearly lower. A still lower one isn't ruled out.", "The remaining notes are on the crystal's structure and ground state.", "The gap in r²SCAN is typically 20 to 30% too narrow, by our tests."], "caution": "Some of these results are doubtful; see the notes after them.", "structure": {"cell": {"a": 9.466, "b": 11.902, "c": 5.842}, "sites": [["La", "4a", 0, 0.1034, 0], ["La", "8b", 0.1958, 0.3934, 0.0432], ["In", "4a", 0, 0.314, 0.5678], ["O", "4a", 0, 0.2823, 0.2256], ["O", "4a", 0, 0.4681, 0.734], ["O", "8b", 0.1594, 0.0135, 0.2732], ["O", "8b", 0.1595, 0.2365, 0.7569]], "relaxed_in": "r²SCAN", "starting_structure": "a calculated one from the Alexandria database"}, "values": {"host_band_gap_eV": 4.28, "stable_charges": [2, 1, 0, -1, -3], "further_charges_may_be_stable": true, "transition_levels": [{"charges": "+2/+1", "above_valence_band_eV": 1.07, "below_conduction_band_eV": 3.21}, {"charges": "+1/0", "above_valence_band_eV": 1.26, "below_conduction_band_eV": 3.02}, {"charges": "0/-1", "above_valence_band_eV": 1.47, "below_conduction_band_eV": 2.8}, {"charges": "-1/-3", "above_valence_band_eV": 1.67, "below_conduction_band_eV": 2.61}], "formation_energy_with_fermi_level_at_valence_band_top_eV": {"+2": 1.07, "+1": 2.14, "0": 3.4, "-1": 4.87, "-3": 8.2}, "formation_energy_with_fermi_level_in_mid_gap_eV": 1.79, "growth_for_these_energies": {"favours_the_defect": "most", "chemical_potentials_from_elements_at_0_K_eV": {"In": -3.13}, "in_equilibrium_with": ["the phases into which the crystal would decompose, in its place", "O₂ gas at 1000 K and 1 bar", "solid La₂O₃ from the Materials Project", "solid LaInO₃ from the Materials Project"]}, "opposite_growth": {"chemical_potentials_from_elements_at_0_K_eV": {"In": 0.0}, "in_equilibrium_with": ["the phases into which the crystal would decompose, in its place", "elemental In"], "adds_to_formation_energy_eV": 3.13}, "unpaired_electrons": {"+2": 1, "+1": 0, "0": 1, "-1": 0, "-3": 0}}, "ground_state": {"method": "r²SCAN", "program": "our DFT code", "energy_above_hull_meV_per_atom": 29, "magnetic_order": "none"}, "notes_on_the_results": {"notes": ["Aligned by the mean electrostatic potential, HSE06's valence-band top lies 0.68 eV below r²SCAN's, and its conduction-band bottom 0.30 eV above r²SCAN's, whose gap is 3.30 eV with the supercell's settings. Unless it is said below, a deep level stays put while those edges move, so its depth changes by that edge's shift.", "The level (−1/−3) takes more than one electron at once, but there the charge −2 lies 0.10 eV higher with its hole self-trapped (and its self-interaction taken out), so near that a negative U isn't shown.", "At a charge of −3, its 4 nearest O (at first 2.03 to 2.09 Å away) move by 0.4 to 0.7 Å outwards. At a charge of −1, one O atom nearby moves 1.0 Å towards the site, and then has 1 O at 1.49 Å, while 2 other O atoms move 0.6 to 0.8 Å. At a charge of 0, with one unpaired electron and 88% of the atoms' spin on two O, one O atom nearby moves 1.2 Å towards the site, and then has 1 O at 1.37 Å, while one other O atom moves 0.8 Å away from the site. At a charge of +1, one O atom nearby moves 2.3 Å, into the empty site, and then has 2 O at 1.46 Å. At a charge of +2, with one unpaired electron and 94% of the atoms' spin on three O, one O atom nearby moves 2.2 Å, into the empty site, and then has 2 O at 1.36 Å.", "These energies put the crystal 29 meV per atom above its competing phases of other formulas, which is within the functional's error, so it is taken as level with them, which narrows the chemical potentials' range or fixes them.", "The following capture's numbers are only for information, and aren't settled, since one of its two states is never stable. At a charge of −2 the defect can capture an electron from the conduction-band bottom, which frees 2.71 eV. The atoms then move, by 3.8 amu^½ Å in mass-weighted distance, and give 1.20 eV to phonons, so the emission peaks at 1.51 eV. Of that relaxation, 0.42 eV is the correction for the cell's size, mostly for the ions' polarisation beyond it. The motion and its forces are only those within the cell. By the forces that set off that motion, the phonons' mean energy is 35 meV, and so the Huang–Rhys factor is 34. That makes the band 0.48 eV wide at half its height in the cold, and 0.63 eV at 300 K. The two states' parabolas cross 0.47 eV up, which is the classical barrier to capture without light. Any error in HSE06's gap passes into these energies. This capture is at the level (−2/−3), 1.57 eV above the valence-band top and 2.71 eV below the conduction-band bottom. That isn't among the levels above, since the state at a charge of −2 misses being stable by 0.10 eV where it comes nearest. In that state the hole traps itself. 81% of its orbital is on one O. The O's 3 bonds to La, of 2.29 to 2.43 Å, lengthen by between 0.15 and 0.22 Å. The O moves 0.21 Å relative to those neighbours.", "These further numbers aren't settled. A state at a charge of +3 isn't counted, since this method can't put a further, loosely held hole on the same footing as the trapped first one. If it is counted, then by r²SCAN's own states, at +3, +2, +1, 0, −1, −2 and −3, without the trapped one, (+3/+2) lies 0.45 eV above the valence-band top.", "With the Fermi level at the valence-band top, the formation energy is 6.63 eV at a charge of −2. By these runs that charge is never stable.", "O₂ is taken as no richer than at 1000 K and 1 bar, and all else is at 0 K. With the Fermi level less than 1.54 eV below the conduction-band bottom its energy is below zero, so it would form until it had pushed the Fermi level back.", "The size correction reaches 1.6 eV, so the energy at a charge of −3 is less sure. The charges +1 and 0 are stable by 0.11 eV at most, which is within this method's error, so they may not all be stable. Only the nearest neighbours are listed, so longer bonds may be left out. HSE06 often makes so wide a gap too narrow, by a few tenths of an eV or, in the widest, by over 2 eV, so levels may lie further from one edge or both than is given, and one just inside the true gap may be missed. The edges' error also passes into the formation energies of charged states, and of those with a shallow or localised carrier."]}, "run_times": {"this_property": ["Our DFT code, r²SCAN single point (20 atoms, 32 k-points): 20 s on 4 vCPUs (Intel Xeon Platinum 8488C).", "Our DFT code, HSE06 single point with band energies (20 atoms, 16 k-points, bands at 2 k-points): 47 s on 16 vCPUs (AMD EPYC 9R45).", "Our DFT code, r²SCAN single point with band energies (20 atoms, 54 k-points, bands at 4 k-points): 64 s on 4 vCPUs (AMD EPYC 7R43).", "Our DFT code, r²SCAN DFPT Γ-point phonons, permittivity and Born charges with their ground state (20 atoms, 32 k-points, further k-points of its own for the field's response): 1.7 min on 16 vCPUs (AMD EPYC).", "pydefect, finite-size charge corrections, 60 runs: 2 to 6 s each on 4 vCPUs, summing to 2.4 min.", "Its runs, timed or not, include those on the perfect crystal, and any on an element, but not those behind its hull of competing phases."]}}